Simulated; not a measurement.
{"formula": "Sr6SnO8", "space_group": "Fm-3m", "property": "point defect", "of": {"defect": "interstitial O"}, "method": {"name": "r²SCAN supercell at one k-point, searched from several starting structures in PBEsol, relaxed in VASP, given its energies by single points in our DFT code, corrected for its size, and set against HSE06's band edges", "program": "VASP 6.6.1 for the supercells' structures, with our DFT code for their energies, our DFT code for the band edges and the permittivity, and pydefect 0.10.1 for the correction", "known_error": "This sort of defect wasn't checked systematically, but donors' levels deeper than 0.1 eV were 0.4 eV from measured ones on average, and anion vacancies' 0.6 eV; formation energies were 0.5 eV off for Schottky and Frenkel pairs, nearly all in halides, and a like calculation of neutral oxygen vacancies was 0.8 eV off. All those tests but the oxygen vacancies' had VASP's energies for the supercells, and not our DFT code's. The cells weren't relaxed again in our DFT code, which would usually change the energies only slightly. A capture's relaxation and emission peak are more sensitive to that."}, "notes": ["The remaining notes are on the crystal's structure and ground state.", "The gap in r²SCAN is typically 20 to 30% too narrow, by our tests."], "caution": "Some of these results are doubtful; see the notes after them.", "structure": {"cell": {"a": 10.135}, "sites": [["Sr", "24d", 0, 0.25, 0.25], ["Sn", "4a", 0, 0, 0], ["O", "8c", 0.25, 0.25, 0.25], ["O", "24e", 0.2105, 0, 0]], "relaxed_in": "r²SCAN", "starting_structure": "a calculated one, made by putting other elements into a structure from the Materials Project or the Crystallography Open Database and relaxing it with the learned potential PET-OMat"}, "values": {"host_band_gap_eV": 3.97, "stable_charges": [1, 0, -1, -2], "transition_levels": [{"charges": "+1/0", "above_valence_band_eV": 0.91, "below_conduction_band_eV": 3.06}, {"charges": "0/-1", "above_valence_band_eV": 2.77, "below_conduction_band_eV": 1.2}, {"charges": "-1/-2", "above_valence_band_eV": 3.22, "below_conduction_band_eV": 0.75}], "formation_energy_with_fermi_level_at_valence_band_top_eV": {"+2": 0.83, "+1": 0.42, "0": 1.33, "-1": 4.1, "-2": 7.32}, "formation_energy_with_fermi_level_in_mid_gap_eV": 1.33, "growth_for_these_energies": {"favours_the_defect": "most", "chemical_potentials_from_elements_at_0_K_eV": {"O": -1.1}, "in_equilibrium_with": ["the phases into which the crystal would decompose, in its place", "O₂ gas at 1000 K and 1 bar"]}, "opposite_growth": {"chemical_potentials_from_elements_at_0_K_eV": {"O": -3.3}, "in_equilibrium_with": ["the phases into which the crystal would decompose, in its place", "elemental Sn", "solid SrO from the Materials Project", "solid Sr₂SnO₄ from the Materials Project"], "adds_to_formation_energy_eV": 2.2}, "unpaired_electrons": {"+1": 1, "0": 0, "-1": 1, "-2": 0}, "capture_of_a_carrier": {"charge_before": -1, "captures": "hole", "zero_phonon_line_eV": 2.77, "relaxation_energy_eV": null, "mean_phonon_energy_meV": null, "huang_rhys_factor": null, "classical_barrier_to_nonradiative_capture_eV": null, "emission_peak_if_radiative_eV": null, "emission_width_at_300_K_eV": null}}, "ground_state": {"method": "r²SCAN", "program": "our DFT code", "energy_above_hull_meV_per_atom": 31, "magnetic_order": "none"}, "notes_on_the_results": {"notes": ["Charges from +2 to −2 were calculated, in a supercell of 60 atoms whose images lie 10.1 Å apart. There, at one mean-value k-point, away from Γ, VASP relaxed 18 defect structures with PBEsol, and then, with r²SCAN, the best at each charge that the defect held. A relaxation stops, often at its first step in the second functional, once it is predicted to gain under 4 meV more in the first or 8 meV in the second, and that gain is counted. One that runs out of steps may have up to 50 meV left. The size correction (after Kumagai and Oba) uses a static permittivity of 12.1.", "Aligned by the mean electrostatic potential, HSE06's valence-band top lies 0.79 eV below r²SCAN's, and its conduction-band bottom 0.28 eV above r²SCAN's, whose gap is 2.90 eV with the supercell's settings. These values leave out spin–orbit coupling, which hardly changes the ground state's gap. Unless it is said below, a deep level stays put while those edges move, so its depth changes by that edge's shift.", "The formation energies and levels are from single points in our DFT code with r²SCAN, at the same k-point, on the structures that VASP relaxed: the perfect cell's and the defect's at charges of +2, +1, 0, −1 and −2. The elements' energies are our DFT code's too, as the chemical potentials are. The structures, the spins, the orbitals that decide which states count and the relaxation that follows a capture are VASP's. So are r²SCAN's own gap and band edges above, and the energy by which the perfect crystal traps a carrier, which therefore compares only roughly with the energies here.", "At a charge of −2, it has 3 Sr at 2.38 Å and 3 O at 2.70 Å. At a charge of −1, with one unpaired electron and 78% of the atoms' spin on one O, it has 1 O at 2.27 Å and 2 Sr at 2.52 Å. At a charge of 0, it has 1 O at 1.52 Å. At a charge of +1, with one unpaired electron and 84% of the atoms' spin on two O, it has 1 O at 1.37 Å.", "These energies put the crystal 31 meV per atom above its competing phases of other formulas, so it is taken as level with them, which narrows the chemical potentials' range or fixes them. From its element at 0 K, whatever else that would form, it costs 1.10 eV less.", "At a charge of −1 the defect can capture a hole from the valence-band top, which frees 2.77 eV. The energy that the atoms then give to phonons is uncertain, since before they move the captured carrier may lie partly in a band, so it isn't given, and nor is what follows from it. Any error in HSE06's gap passes into these energies. The hole is taken from its band's edge, though by this method it first traps itself in this crystal, by 0.61 eV, which would lower the zero-phonon line by as much.", "O₂ is taken as no richer than at 1000 K and 1 bar, and all else is at 0 K. With the Fermi level less than 0.31 eV below the conduction-band bottom its energy is below zero, so it would form until it had pushed the Fermi level back.", "At a charge of +2, where it isn't stable, the last carriers may be the band's own, which only so small a cell holds near the defect. Each charge's spin was chosen at a k-point that splits degenerate levels, and in PBEsol unless another came close there, so a higher one may be the true one. Only its likeliest places were calculated, so a lower one may have been missed. Only the nearest neighbours are listed, so longer bonds may be left out. HSE06 often makes so wide a gap too narrow, by a few tenths of an eV or, in the widest, by over 2 eV, so levels may lie further from one edge or both than is given, and one just inside the true gap may be missed. The edges' error also passes into the formation energies of charged states, and of those with a shallow or localised carrier."]}, "run_times": {"this_property": ["Our DFT code, r²SCAN single point (15 atoms, 4×4×4 k-mesh): 11 s on 4 vCPUs (Intel Xeon 6975P-C).", "Our DFT code, HSE06 single point (15 atoms, 4×4×4 k-mesh): 19 s on 16 vCPUs (Intel Xeon 6975P-C).", "Our DFT code, r²SCAN single point with band energies (15 atoms, 4×4×4 k-mesh, bands at 4 k-points): 7 s on 4 vCPUs (Intel Xeon Platinum 8488C).", "Our DFT code, r²SCAN DFPT Γ-point phonons, permittivity and Born charges with their ground state (15 atoms, 4×4×4 k-mesh, further k-points of its own for the field's response): 35 s on 16 vCPUs (AMD EPYC).", "pydefect, finite-size charge corrections, 18 runs: 2 to 4 s each on 4 vCPUs, summing to 51 s.", "Our DFT code, r²SCAN single point, 6 runs (1 k-point): from 19 s (60 atoms) to 53 s (61 atoms, spin-polarised, charged cell) on 4 vCPUs (Intel Xeon), summing to 3.2 min.", "Its runs, timed or not, include those on the perfect crystal, and any on an element, but not those behind its hull of competing phases."]}}